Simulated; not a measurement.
{"formula": "Cs2KAlAs2", "space_group": "Ibam", "property": "refractive index and optical absorption", "method": {"name": "r²SCAN+rVV10 by independent particles, moved to HSE06's gap, without excitons, local fields, phonons or spin–orbit coupling", "program": "dft", "known_error": "In our tests on 54 crystals with direct gaps over 1.2 eV, it missed the refractive index measured below the gap by 3% on average, while Abbe numbers were about a quarter too high, and absorption near the edge was often only half the measured."}, "notes": ["The onsets share the error of HSE06's gap. In our tests on 150 semiconductors to which it gave 1 to 4 eV, HSE06 missed the measured gap by 0.3 eV on average, and was up to about 1 eV too narrow in ionic ones.", "The remaining notes are on the crystal's structure and ground state.", "The gap in r²SCAN+rVV10 is typically 20 to 30% too narrow, by our tests."], "caution": "Some of these results are doubtful; see the notes after them.", "structure": {"cell": {"a": 7.573, "b": 15.84, "c": 6.726}, "sites": [["Cs", "8j", 0.2486, 0.3235, 0], ["K", "4a", 0, 0, 0.25], ["Al", "4b", 0.5, 0, 0.25], ["As", "8j", 0.1787, 0.5852, 0]], "relaxed_in": "r²SCAN+rVV10", "starting_structure": "a calculated one from the Alexandria database"}, "values": {"refractive_index_at_long_wavelengths": 2.52, "electronic_permittivity": 6.37, "refractive_index_at_589_nm": 3.05, "refractive_index_at_589_nm_by_polarisation": {"along a": 3.1, "along b": 2.99, "along c": 3.07}, "birefringence_at_long_wavelengths": 0.087, "birefringence_at_589_nm": 0.107, "abbe_number": null, "onset_of_direct_absorption_at_1_per_μm_eV": 1.98, "onset_above_band_gap_eV": 0.41, "onset_of_direct_absorption_at_10_per_μm_eV": 2.46, "direct_absorption_at_589_nm_per_μm": 3.4, "efficiency_of_an_ideal_solar_cell_0.5_μm_thick_by_direct_absorption_percent": 17.6}, "ground_state": {"method": "r²SCAN+rVV10", "program": "dft", "energy_above_hull_meV_per_atom": 0, "magnetic_order": "none"}, "notes_on_the_results": {"notes": ["Every transition is moved up by 0.32 eV, which makes the least direct gap 1.58 eV, as in HSE06. That is also its band gap, to within 0.02 eV.", "The transition across r²SCAN+rVV10's least direct gap, at Γ, is forbidden or nearly so: its Kane energy 2|p|²/m is under 0.01 eV. The first transition at that point whose mean Kane energy is 1 eV or more lies 0.38 eV higher.", "Direct absorption that is under 1 per μm, but can still matter in a thick piece, begins at the least direct gap of 1.58 eV.", "Some polarisation reaches 1 per μm at 1.95 eV, and at 2.10 eV all of them do, a spread of 0.15 eV. By axis, it is first reached at 1.98 eV along a, 2.10 eV along b and 1.95 eV along c.", "Up to 9 eV, the mean ε₂, smoothed by 0.1 eV, has a peak of 10 at 4.5 eV.", "Light of 589 nm lies above the direct gap, so the index there is the real part of a complex one, which we haven't tested and which can change fast with the wavelength. The mean index rises by 0.2959 from 656 to 486 nm, for an Abbe number of 6.9, which doesn't count, since the crystal absorbs at or near those wavelengths.", "Sunlight (AM1.5G) offers 26.4 mA/cm² above the band gap of 1.57 eV, of which a film 500 nm thick on a mirror, with no reflection at its front, absorbs 15.2. With only the radiative loss of a perfect absorber with that gap, a film's efficiency would be 17.6%."]}, "run_times": {"this_property": ["HSE06 single point with band energies (12 atoms, 48 k-points, bands at 6 k-points): 33 s on 16 vCPUs (Intel Xeon).", "r²SCAN+rVV10 single point with independent-particle optics (12 atoms, 48 k-points, 130 bands, k·p interpolation between the k-points): 2.0 min on 4 vCPUs (Intel Xeon).", "r²SCAN+rVV10 single point with independent-particle optics (12 atoms, 48 k-points, 1 k-point for the optics, 21 empty bands): 68 s on 4 vCPUs (Intel Xeon).", "Together these used 21 vCPU-minutes."]}}